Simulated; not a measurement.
{"formula": "Se2F", "space_group": "P1", "property": "orbital make-up of the electronic states", "method": {"name": "r²SCAN+rVV10, with Löwdin's projections of the states", "program": "our DFT code", "known_error": "In our tests on 61 crystals, our DFT code and VASP agreed within 0.05 eV on a centre and 1 point on a share nine times in ten, but another choice of orbitals often changes a share by 10 to 60% of itself, and typically moves a centre by 0.1 eV, or by 0.3 for an early metal's d and 0.7 for a metal's p."}, "notes": ["Our DFT code projects the states on free atoms' orbitals, made orthogonal by Löwdin's method, and our own script averages over energy, so counts and shares are approximate.", "A shell's centre is the mean energy of the middle 80% of its filled states, over all its element's atoms, and its marks are the means around their 10% and 90% points. Its count includes its share of the bonds, so a formally empty shell has one too.", "What a shell has below the lowest energy that is counted, as in the 2s bands of N, O and F, is left out, so its count can be short.", "Energies are from the valence-band top, and states are counted down to −12 eV. A shell may have gaps between its marks, so its centre is a mean and needn't be a level. Weight in a distant band can pull a mark far out, and the centre too.", "The shares of the highest filled and the lowest empty state are means over any states that are degenerate with them. Those within 0.3 eV can differ, since a flatter band nearby can outweigh that state.", "The rest of the states lies in shells that aren't named, such as most elements' outer s, or in no orbital, as between the atoms.", "These states are calculated without spin–orbit coupling, which would split Se 4p."], "caution": "The crystal's structure or ground state is in some doubt; see the notes after the results.", "values": {"filled_shells": {"Se 4p": {"electrons_per_atom": 3.5, "centre_eV": -3.38, "lower_mark_eV": -6.2, "upper_mark_eV": -0.9}, "F 2p": {"electrons_per_atom": 5.5, "centre_eV": -4.02, "lower_mark_eV": -6.0, "upper_mark_eV": -2.0}}, "shares_within_0.3_eV_of_the_valence_band_top_percent": {"Se 4p": 94, "F 2p": 4, "the rest": 2}, "shares_within_0.3_eV_of_the_conduction_band_bottom_percent": {"Se 4p": 93, "F 2p": 2, "the rest": 5}, "shares_of_the_highest_filled_state_percent": {"Se 4p": 94, "F 2p": 5, "the rest": 2}, "shares_of_the_lowest_empty_state_percent": {"Se 4p": 92, "F 2p": 2, "the rest": 6}}, "structure": {"cell": {"a": 3.466, "b": 5.676, "c": 7.127, "alpha": 107.81, "beta": 100.26, "gamma": 106.79}, "sites": [["Se", "1a", 0, 0, 0], ["Se", "1a", 0.311, 0.3367, 0.3917], ["Se", "1a", 0.3323, 0.7014, 0.0279], ["Se", "1a", 0.6788, 0.1078, 0.5139], ["F", "1a", 0.2395, 0.9, 0.5987], ["F", "1a", 0.7956, 0.4401, 0.0642]], "relaxed_in": "r²SCAN+rVV10", "starting_structure": "a calculated one from the Alexandria database"}, "ground_state": {"method": "r²SCAN+rVV10", "program": "our DFT code", "energy_above_hull_meV_per_atom": 129, "magnetic_order": "none"}, "notes_on_the_results": {"notes": ["The remaining notes are on the crystal's structure and ground state.", "The crystal's relaxation moved far from the starting structure.", "At its size, the gap in r²SCAN+rVV10 is typically 20 to 40% too narrow, by our tests, and can be under half the real one."]}, "run_times": {"this_property": ["Our DFT code, r²SCAN+rVV10 single point with density of states (6 atoms, 270 k-points, 1,683-point k-mesh for the density of states): 53 s on 16 vCPUs (Intel Xeon)."]}}